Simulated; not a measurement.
{"material": "amorphous SiO₂/largely crystalline HfO₂ with an oxide layer of 75% Lu and 25% Sr", "family": "dipole layers between amorphous silica and largely crystalline hafnia", "design": {"dopant": "Lu", "codopant": "Sr", "share": 25}, "added_cations_1e14_per_cm2": {"Lu": 5.44, "Sr": 1.81}, "method": "Learned potentials made this structure. NEP89 quenched the two films, and PET-MAD relaxed them, and then, with every mass set to 25 u, melted the middle of the stack at 5000 K, held it at 3200 K for 4.5 ps, cooled it to 1400 K in 9 ps and then to 100 K, and relaxed it. r²SCAN at 500 eV (PAW, Γ point, dipole correction) then relaxed it for up to 12 steps, towards 0.12 eV/Å. Atoms tagged 0 stayed where the potentials put them, and those tagged 2 moved as one body. The undoped stacks' and crystalline oxides' values were calculated beforehand in the DFT code, with the same PAW files. A threshold shift is the vacuum step of a blank, which is the same stack with a layer of HfO₂, less this stack's.", "check_against_measurements": "This method missed its check: for six elements, differences between mean shifts were 0.32 V off, where 0.25 was allowed and predicting no change gives 0.44. That supports a large change's direction, and not its size. The other quantities are unchecked. No measured shift was compared for Lu. Measured with Sr alone, in other stacks: the most negative of five caps of unknown dose (Kirsch et al., Applied Physics Letters, 2008), whose shifts were 0.25 to 0.6 V in size (Sivasubramani et al., VLSI Symposium 2007).", "limits": "There is no silicon channel, gate metal or fixed charge, and the layer was put at the interface by hand. The potentials have no explicit long-range electrostatics. PET-MAD's energies favour large dipoles more than r²SCAN's do, so it probably exaggerates differences between layers. The slab's free faces can set its gap. The melt's height is fixed by an assumed volume for each oxide, which the added thickness mostly repeats.", "note": "This is one small glass. Its step scatters from glass to glass by 0.6 to 1.2 V, depending on the layer, so only the mean of many is a prediction. A state's shares are as the DFT code divides it among the atoms, and another division would give other shares.", "zero_of_the_shifts": "The blank only adds HfO₂ to HfO₂, which should shift nothing, yet its vacuum step lies 0.26 ± 0.05 V from that of the stack with no layer, for an unknown cause. So the zero of these shifts is unsure by about that much, and those from the blank were mostly more negative than the measured ones.", "threshold_shift_of_all_cells_V": {"mean": -0.418, "standard_error": 0.079, "cells": 126, "mean_from_the_stack_with_no_layer": -0.154}, "r2SCAN": {"vacuum_step_hafnia_less_silica_eV": -1.932, "slab_gap_eV": 3.919, "highest_filled_state_shares": {"O": 0.85, "Si": 0.0, "Hf": 0.01, "Lu": 0.13, "Sr": 0.01}, "lowest_empty_state_shares": {"O": 0.4, "Si": 0.0, "Hf": 0.6, "Lu": 0.0, "Sr": 0.0}, "threshold_shift_V": 0.373, "largest_force_left_eV_per_angstrom": 0.086, "dopants": {"Lu": {"effective_coordination_number": 5.02, "oxygen_bond_angstrom": 2.203, "share_of_its_oxygens_on_Si": 0.48, "share_of_its_oxygens_on_Hf": 0.48}, "Sr": {"effective_coordination_number": 6.39, "oxygen_bond_angstrom": 2.585, "share_of_its_oxygens_on_Si": 0.33, "share_of_its_oxygens_on_Hf": 0.58}}, "Si_O_Si_bridges": 43, "oxygens_on_one_Si": 10, "O_O_bonds": 0}, "structure_from_the_learned_potentials": {"cell_angstrom": [10.5, 10.5, 29.0], "elements": "O O Si O O O O Si Si O O Si O O O Si O O Si Si Si O O Si O O O Si O O Si Si O O O O O Si Si O O O Si Si O O Si O O Si O O O O O O O O O Si O Si Si O O O O Si Si O O Si O Hf O Hf O Hf Hf O O Hf Hf O O O O Hf O O O O O O O Hf O Hf O Hf O Hf O O Hf O O Hf O O O Hf O Hf O O O O O Hf O O O Hf O O O O Hf Hf O Hf Hf Hf O O O Hf O O O O O Hf Lu O O Sr O O O O Lu Lu Sr O O O Lu Lu Lu O O", "tags": "0111010001010011100100100000110011000100101011101110101000011010111101111122111211212222112221121111121221112222222211111211121212211212222112221111111111111111111", "positions_angstrom": [[2.293, 9.936, 7.192], [7.606, 0.526, 10.185], [3.79, 7.092, 11.322], [9.259, 4.966, 13.96], [10.026, 10.475, 7.397], [2.587, 4.854, 16.504], [7.614, 9.796, 6.088], [3.198, 8.731, 6.598], [0.568, 2.601, 8.665], [4.63, 10.469, 12.739], [9.346, 1.275, 5.3], [3.775, 10.184, 11.335], [1.461, 1.271, 8.673], [9.196, 4.045, 5.432], [3.156, 2.296, 16.663], [5.281, 5.358, 9.31], [6.777, 0.841, 14.158], [6.15, 9.936, 8.244], [1.002, 10.329, 8.091], [6.727, 3.529, 11.495], [3.392, 6.002, 7.474], [3.493, 7.612, 7.75], [6.994, 4.777, 12.494], [0.441, 7.893, 5.797], [5.853, 1.203, 6.282], [0.282, 7.858, 7.439], [1.754, 5.787, 7.54], [6.083, 5.442, 6.739], [10.087, 8.329, 16.045], [4.825, 0.297, 10.266], [0.398, 6.431, 8.249], [9.341, 2.633, 6.221], [6.056, 4.214, 10.165], [0.493, 4.717, 11.972], [2.081, 8.043, 5.525], [0.166, 2.857, 7.123], [4.703, 9.292, 6.116], [1.252, 5.138, 10.612], [6.062, 10.117, 6.627], [10.09, 9.16, 5.216], [5.888, 8.842, 16.087], [6.029, 2.026, 8.743], [0.331, 4.524, 13.567], [9.2, 10.286, 5.992], [0.79, 9.588, 9.613], [1.243, 3.838, 9.576], [0.82, 10.126, 11.21], [9.614, 5.577, 7.653], [10.008, 0.654, 11.363], [5.476, 1.298, 13.303], [9.647, 2.255, 9.375], [6.267, 6.156, 8.182], [2.605, 5.94, 11.091], [4.55, 5.86, 6.272], [2.306, 0.38, 11.378], [10.116, 6.56, 5.285], [7.469, 5.895, 5.966], [5.995, 3.833, 6.743], [8.076, 2.392, 7.2], [6.163, 0.55, 9.417], [3.44, 8.64, 10.928], [9.087, 5.544, 6.077], [8.874, 1.513, 10.569], [3.85, 4.76, 8.443], [0.717, 9.156, 12.53], [7.198, 6.589, 14.461], [4.918, 6.562, 10.295], [7.585, 5.087, 13.964], [6.465, 2.39, 7.225], [8.156, 2.764, 11.351], [0.414, 6.326, 9.837], [2.619, 5.87, 15.259], [6.265, 4.601, 20.135], [8.07, 0.59, 19.604], [4.546, 0.468, 21.775], [8.038, 1.73, 23.354], [1.098, 9.871, 18.146], [0.995, 6.034, 19.696], [2.543, 3.532, 18.167], [6.284, 2.881, 23.782], [9.679, 3.31, 16.436], [2.768, 8.494, 18.506], [9.784, 4.316, 22.251], [8.088, 2.034, 18.112], [4.545, 5.718, 21.769], [9.791, 0.44, 23.728], [1.035, 0.474, 21.77], [4.54, 6.978, 23.351], [5.879, 2.22, 16.823], [2.78, 7.498, 15.398], [9.794, 8.131, 23.78], [8.041, 8.446, 21.967], [4.543, 8.445, 21.962], [6.283, 9.774, 19.957], [6.97, 3.995, 15.016], [4.539, 1.73, 23.354], [4.456, 7.366, 18.043], [4.547, 5.924, 19.596], [4.648, 4.351, 18.094], [6.414, 3.298, 18.487], [9.799, 1.803, 19.941], [1.036, 1.731, 23.352], [2.813, 7.119, 19.975], [1.035, 3.198, 21.961], [1.037, 6.981, 23.347], [2.796, 9.816, 20.135], [0.779, 4.681, 18.231], [9.733, 3.278, 18.505], [6.295, 0.44, 23.725], [4.538, 3.192, 21.959], [2.788, 5.688, 23.713], [9.791, 9.568, 22.254], [8.034, 5.724, 21.77], [2.787, 4.311, 22.248], [8.036, 3.197, 21.963], [1.03, 5.721, 21.767], [6.161, 1.813, 19.781], [2.771, 4.606, 19.996], [8.033, 7.322, 17.853], [6.322, 8.517, 18.112], [5.727, 2.41, 12.129], [2.788, 8.128, 23.779], [6.275, 7.092, 19.712], [4.513, 0.614, 19.719], [9.714, 4.623, 20.164], [6.289, 5.688, 23.727], [9.752, 7.158, 19.7], [6.288, 8.13, 23.784], [9.851, 8.614, 18.154], [6.294, 9.564, 22.256], [8.046, 0.473, 21.772], [1.062, 0.743, 19.612], [8.019, 6.04, 19.639], [6.287, 4.315, 22.253], [4.312, 10.036, 18.009], [9.786, 2.882, 23.78], [2.788, 0.439, 23.721], [8.04, 6.978, 23.355], [2.787, 2.88, 23.779], [2.187, 10.495, 15.36], [9.77, 9.815, 20.009], [1.04, 8.448, 21.957], [9.785, 5.69, 23.723], [2.791, 9.564, 22.254], [4.127, 0.521, 16.022], [0.809, 3.123, 14.105], [4.384, 7.27, 12.786], [8.083, 9.329, 14.936], [2.954, 1.87, 19.52], [0.932, 2.136, 18.038], [1.195, 5.728, 14.394], [9.506, 0.712, 15.399], [0.78, 1.782, 15.727], [1.186, 8.848, 14.627], [9.659, 5.817, 16.329], [4.085, 5.425, 14.651], [8.064, 9.834, 17.981], [8.012, 4.616, 18.173], [7.954, 2.124, 15.783], [4.634, 3.625, 15.69], [5.125, 7.302, 14.661], [1.13, 7.348, 18.067], [4.455, 1.965, 14.379]]}, "structure_after_r2SCAN": {"cell_angstrom": [10.5, 10.5, 29.0], "elements": "O O Si O O O O Si Si O O Si O O O Si O O Si Si Si O O Si O O O Si O O Si Si O O O O O Si Si O O O Si Si O O Si O O Si O O O O O O O O O Si O Si Si O O O O Si Si O O Si O Hf O Hf O Hf Hf O O Hf Hf O O O O Hf O O O O O O O Hf O Hf O Hf O Hf O O Hf O O Hf O O O Hf O Hf O O O O O Hf O O O Hf O O O O Hf Hf O Hf Hf Hf O O O Hf O O O O O Hf Lu O O Sr O O O O Lu Lu Sr O O O Lu Lu Lu O O", "tags": "0111010001010011100100100000110011000100101011101110101000011010111101111122111211212222112221121111121221112222222211111211121212211212222112221111111111111111111", "positions_angstrom": [[2.293, 9.936, 7.192], [7.519, 0.508, 10.203], [3.679, 7.023, 11.279], [8.901, 4.766, 13.763], [10.026, 10.475, 7.397], [2.219, 4.586, 16.284], [7.614, 9.796, 6.088], [3.198, 8.731, 6.598], [0.568, 2.601, 8.665], [4.52, 10.278, 12.537], [9.346, 1.275, 5.3], [3.636, 10.056, 11.162], [1.461, 1.271, 8.673], [9.196, 4.045, 5.432], [2.778, 2.02, 16.305], [5.27, 5.341, 9.283], [6.574, 0.701, 13.879], [6.15, 9.936, 8.244], [1.002, 10.329, 8.091], [6.604, 3.416, 11.343], [3.392, 6.002, 7.474], [3.493, 7.612, 7.75], [6.638, 4.656, 12.376], [0.441, 7.893, 5.797], [5.853, 1.203, 6.282], [0.282, 7.858, 7.439], [1.754, 5.787, 7.54], [6.083, 5.442, 6.739], [9.636, 8.047, 15.752], [4.664, 0.24, 10.107], [0.398, 6.431, 8.249], [9.341, 2.633, 6.221], [6.076, 4.154, 10.002], [0.234, 4.688, 11.826], [2.081, 8.043, 5.525], [0.166, 2.857, 7.123], [4.703, 9.292, 6.116], [1.165, 5.115, 10.586], [6.062, 10.117, 6.627], [10.09, 9.16, 5.216], [5.531, 8.733, 15.801], [6.029, 2.026, 8.743], [-0.02, 4.374, 13.377], [9.2, 10.286, 5.992], [0.722, 9.543, 9.547], [1.234, 3.84, 9.541], [0.694, 10.032, 11.136], [9.614, 5.577, 7.653], [9.92, 0.589, 11.329], [5.284, 1.158, 13.028], [9.641, 2.238, 9.386], [6.267, 6.156, 8.182], [2.52, 5.845, 11.136], [4.55, 5.86, 6.272], [2.182, 0.255, 11.331], [10.116, 6.56, 5.285], [7.469, 5.895, 5.966], [5.995, 3.833, 6.743], [8.076, 2.392, 7.2], [6.084, 0.544, 9.406], [3.315, 8.518, 10.736], [9.087, 5.544, 6.077], [8.814, 1.487, 10.544], [3.85, 4.76, 8.443], [0.52, 8.971, 12.357], [6.86, 6.372, 14.397], [4.875, 6.458, 10.353], [7.233, 4.894, 13.842], [6.465, 2.39, 7.225], [8.086, 2.741, 11.329], [0.403, 6.353, 9.828], [2.223, 5.656, 15.097], [5.853, 4.258, 19.781], [7.661, 0.269, 19.261], [4.113, 0.116, 21.406], [7.605, 1.378, 22.985], [0.682, 9.517, 17.776], [0.594, 5.705, 19.337], [2.138, 3.178, 17.851], [5.851, 2.529, 23.414], [9.329, 3.008, 16.119], [2.362, 8.13, 18.03], [9.351, 3.964, 21.883], [7.694, 1.705, 17.778], [4.112, 5.366, 21.4], [9.358, 0.087, 23.359], [0.601, 0.121, 21.402], [4.107, 6.625, 22.982], [5.471, 1.879, 16.492], [2.392, 7.272, 15.378], [9.36, 7.779, 23.412], [7.608, 8.094, 21.599], [4.11, 8.093, 21.594], [5.854, 9.428, 19.607], [6.616, 3.773, 14.851], [4.106, 1.378, 22.985], [4.125, 7.01, 17.608], [4.154, 5.586, 19.217], [4.268, 4.014, 17.752], [6.017, 2.952, 18.146], [9.397, 1.447, 19.598], [0.602, 1.378, 22.984], [2.431, 6.776, 19.517], [0.602, 2.845, 21.592], [0.604, 6.629, 22.979], [2.375, 9.44, 19.748], [0.38, 4.328, 17.917], [9.34, 2.936, 18.176], [5.861, 0.088, 23.357], [4.105, 2.84, 21.59], [2.354, 5.336, 23.344], [9.358, 9.216, 21.886], [7.6, 5.371, 21.402], [2.353, 3.959, 21.88], [7.602, 2.844, 21.594], [0.596, 5.369, 21.399], [5.738, 1.458, 19.423], [2.369, 4.265, 19.659], [7.593, 7.002, 17.55], [5.932, 8.223, 17.818], [5.591, 2.239, 11.841], [2.355, 7.776, 23.41], [5.846, 6.762, 19.399], [4.077, 0.26, 19.357], [9.283, 4.274, 19.814], [5.856, 5.336, 23.358], [9.334, 6.803, 19.354], [5.855, 7.778, 23.416], [9.426, 8.293, 17.828], [5.86, 9.211, 21.888], [7.613, 0.12, 21.403], [0.659, 0.372, 19.248], [7.592, 5.699, 19.294], [5.854, 3.963, 21.884], [3.876, 9.707, 17.645], [9.352, 2.53, 23.412], [2.355, 0.087, 23.352], [7.606, 6.626, 22.986], [2.354, 2.528, 23.41], [1.88, 10.23, 15.078], [9.361, 9.469, 19.665], [0.607, 8.095, 21.588], [9.351, 5.337, 23.354], [2.358, 9.212, 21.885], [3.862, 0.254, 15.654], [0.478, 2.958, 13.842], [4.178, 7.322, 12.76], [7.732, 9.064, 14.53], [2.54, 1.522, 19.191], [0.538, 1.783, 17.704], [0.794, 5.574, 14.257], [9.196, 0.415, 15.08], [0.452, 1.511, 15.385], [0.817, 8.594, 14.44], [9.262, 5.54, 16.101], [3.639, 5.227, 14.388], [7.661, 9.523, 17.663], [7.607, 4.281, 17.832], [7.622, 1.833, 15.491], [4.247, 3.402, 15.413], [4.779, 7.058, 14.65], [0.678, 6.995, 17.704], [4.195, 1.8, 14.04]]}, "run_times": ["melt and quench of 2 cells with the learned potential PET-MAD, 64 runs (163 atoms): 2,035 to 5,457 s each on 4 vCPUs (AMD EPYC, Intel Xeon).", "r²SCAN relaxation, 127 runs (163 atoms): 138 to 1,285 s each on 16 vCPUs (AMD EPYC, Intel Xeon).", "HSE06 single point, 4 runs (163 atoms): 678 to 1,212 s each on 16 vCPUs (Intel Xeon)."]}